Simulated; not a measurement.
{"formula": "C9H11NO5S", "space_group": "P2_1", "property": "Bader charges", "method": {"name": "r²SCAN+rVV10, with Bader's analysis of the density", "program": "our DFT code", "known_error": "In our tests on over 100 crystals, our DFT code's and VASP's mean charges of an element differed by 0.01 e in the median, and by about 0.3 e at most, in perchlorates, where our DFT code's match a calculation with all the electrons."}, "notes": ["Sites are numbered by element in the order of the structure's list, and are given only where an element's atoms differ by 0.05 e or more.", "A Bader charge is not an oxidation state: in a salt it's usually smaller, and in an alloy it also counts how the atoms share the space.", "Our own script averages the atoms' charges, and gives any maximum of the density on a bond between two like atoms of a non-metal or metalloid to those atoms.", "The remaining notes are on the crystal's structure and ground state.", "In a crystal of molecules, the gap in r²SCAN+rVV10 was typically 35 to 45% narrower than by G₀W₀ in our tests."], "structure": {"cell": {"a": 5.498, "b": 9.108, "c": 10.271, "beta": 99.01}, "sites": [["C", "2a", 0.0507, 0, 0.4806], ["C", "2a", 0.081, 0.0348, 0.6136], ["C", "2a", 0.0795, 0.5556, 0.817], ["C", "2a", 0.1206, 0.7209, 0.829], ["C", "2a", 0.1757, 0.0182, 0.2551], ["C", "2a", 0.2083, 0.0576, 0.3988], ["C", "2a", 0.2752, 0.126, 0.6666], ["C", "2a", 0.399, 0.1505, 0.4536], ["C", "2a", 0.435, 0.1834, 0.5874], ["H", "2a", -0.0042, 0.5472, 1.0101], ["H", "2a", 0.0431, 0.491, 0.3239], ["H", "2a", 0.0978, 0.4265, 0.5596], ["H", "2a", 0.0723, 0.384, 0.9489], ["H", "2a", 0.2028, 0.9004, 0.2429], ["H", "2a", 0.2249, 0.5058, 0.7708], ["H", "2a", 0.2876, 0.5086, 1.0024], ["H", "2a", 0.3122, 0.0752, 0.207], ["H", "2a", 0.3765, 0.8635, 0.8498], ["H", "2a", 0.4145, 0.7537, 0.37], ["H", "2a", 0.5198, 0.1975, 0.3908], ["O", "2a", 0.0433, 0.3062, 0.158], ["O", "2a", 0.0753, 0.1926, 0.8717], ["O", "2a", 0.3522, 0.7568, 0.827], ["O", "2a", 0.4251, 0.0284, 0.9034], ["O", "2a", 0.4871, 0.2885, 0.8613], ["N", "2a", 0.1088, 0.4951, 0.9532], ["S", "2a", 0.321, 0.1647, 0.8376]], "relaxed_in": "r²SCAN+rVV10", "starting_structure": "a measured one from the Crystallography Open Database"}, "values": {"mean_charges_e": {"C": 0.19, "H": 0.25, "O": -1.33, "N": -1.14, "S": 3.38}, "charges_of_unlike_sites_e": {"C1": -0.04, "C2": -0.02, "C3": 0.32, "C4": 1.71, "C5": 0.01, "C6": -0.03, "C7": -0.21, "C8": -0.03, "C9": -0.02, "H1": 0.51, "H2": 0.11, "H3": 0.05, "H4": 0.51, "H5": 0.07, "H6": 0.08, "H7": 0.53, "H8": 0.07, "H9": 0.66, "H10": 0.08, "H11": 0.08, "O1": -1.23, "O2": -1.41, "O3": -1.22, "O4": -1.41, "O5": -1.4}, "mean_basin_volumes_Å3": {"C": 10.0, "H": 4.8, "O": 17.3, "N": 12.3, "S": 5.2}}, "ground_state": {"method": "r²SCAN+rVV10", "program": "our DFT code", "energy_above_hull_meV_per_atom": 168, "magnetic_order": "none"}, "notes_on_the_results": {"notes": ["The basins leave out 3% of the cell, where the density is under 0.001 electrons per bohr³."]}, "run_times": {"this_property": ["Our DFT code, r²SCAN+rVV10 single point with Bader charges (54 atoms, 72 k-points): 44 s on 16 vCPUs (AMD EPYC)."]}}